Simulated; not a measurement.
{"material": "amorphous Ge₁₅Te₄₅Se₄₀", "nominal_atomic_percent": {"Ge": 15.0, "Se": 40.0, "Te": 45.0}, "how_its_cells_were_made": "A learned potential (a NEP) cooled 6 melts of about 100 atoms (starting temperature 1200 K) at 0.7 K/ps, under 0.3 GPa, and another, PET-MAD, annealed them. VASP, in r²SCAN+rVV10 without spin, then relaxed each glass's atoms and volume at 0 K. The melts were cooled under a load, which was chosen to bring six trial glasses near their measured densities. So fast a quench leaves more disorder than a real glass has, and the composition may really crystallise or unmix.", "cell": "Number 5 of 6. One cell's values scatter about the glass's.", "atoms_in_the_cell": {"Ge": 15, "Se": 40, "Te": 45}, "structure": {"method": "A learned potential's quench, last relaxed in r²SCAN+rVV10 by our DFT code.", "cubic_cell_side_angstrom": 14.886, "positions_angstrom": {"Ge": [[9.3, 7.79, 5.96], [5.15, 1.91, 12.85], [4.19, 4.08, 7.39], [12.38, 14.13, 1.04], [6.76, 13.17, 8.33], [8.15, 0.05, 12.32], [1.77, 2.1, 7.33], [5.94, 1.5, 9.32], [7.27, 11.47, 11.51], [8.54, 10.78, 8.16], [9.75, 12.75, 1.79], [8.59, 3.33, 13.58], [6.74, 6.05, 5.84], [2.86, 10.97, 4.74], [14.41, 13.04, 13.22]], "Se": [[6.43, 11.14, 7.08], [5.77, 0.18, 7.33], [10.25, 9.74, 6.93], [2.53, 9.06, 6.1], [6.55, 3.8, 12.43], [4.91, 5.22, 1.02], [4.45, 6.23, 6.43], [4.67, 10.65, 3.21], [12.84, 12.13, 11.69], [8.11, 1.14, 10.18], [6.17, 3.76, 8.67], [13.0, 6.38, 8.39], [8.37, 6.29, 7.57], [9.8, 5.31, 13.16], [14.85, 11.47, 0.13], [2.54, 14.07, 0.41], [6.68, 3.89, 4.79], [5.71, 12.91, 10.44], [1.77, 0.04, 8.51], [8.32, 9.69, 10.28], [14.58, 2.33, 6.26], [3.4, 7.44, 10.79], [11.54, 11.99, 0.38], [2.31, 11.73, 0.33], [9.09, 12.77, 12.37], [13.59, 0.22, 14.14], [9.14, 13.06, 8.44], [3.6, 12.77, 6.1], [6.33, 0.1, 13.82], [1.54, 13.64, 12.08], [13.7, 14.17, 3.06], [9.83, 11.67, 3.92], [0.13, 8.51, 12.93], [3.58, 2.4, 5.8], [2.28, 3.97, 8.77], [7.35, 8.0, 4.59], [0.82, 11.65, 3.86], [4.11, 1.21, 10.8], [10.3, 0.2, 1.72], [9.95, 1.43, 13.04]], "Te": [[14.76, 6.52, 11.24], [4.32, 8.2, 2.68], [5.2, 1.07, 2.51], [12.33, 11.2, 4.24], [12.33, 0.66, 9.44], [13.01, 7.84, 14.33], [1.09, 13.46, 6.44], [12.2, 8.72, 3.07], [10.13, 4.73, 10.6], [12.78, 3.32, 11.6], [12.52, 4.54, 0.92], [0.38, 8.47, 4.75], [7.24, 12.37, 1.36], [4.16, 6.51, 13.78], [12.55, 3.26, 3.32], [6.95, 14.1, 3.52], [2.62, 8.26, 0.51], [14.35, 12.02, 9.57], [7.13, 8.18, 14.08], [4.73, 9.14, 9.42], [13.65, 3.03, 8.75], [0.21, 5.85, 5.47], [9.06, 3.12, 4.53], [12.71, 13.8, 7.28], [2.62, 10.95, 9.26], [3.15, 2.36, 14.45], [1.93, 4.14, 12.7], [11.14, 7.26, 9.92], [0.18, 5.86, 1.16], [14.77, 1.65, 2.83], [10.83, 8.83, 12.88], [9.79, 1.78, 6.94], [9.43, 9.14, 0.4], [0.44, 2.07, 11.52], [1.45, 4.65, 3.22], [11.49, 0.37, 5.16], [1.16, 8.05, 9.27], [5.77, 10.48, 13.4], [11.36, 4.24, 7.5], [8.2, 3.14, 1.24], [2.66, 11.34, 12.08], [13.62, 9.58, 8.59], [7.39, 5.76, 1.39], [11.48, 6.8, 4.93], [2.88, 14.51, 2.94]]}}, "density": {"method": "The volume that VASP's r²SCAN+rVV10 gave after the learned potential's quench.", "known_error": "It was about 4% under the measured density in 32 chalcogenide glasses and films.", "g_per_cm3": 5.03}, "thermal_conductivity": {"method": "Calculated by the harmonic theory of Allen and Feldman, in r²SCAN+rVV10 without spin, by our plane-wave PAW DFT code. That relaxed the cell's atoms again at its volume, to 0.003 eV/Å, and found its force constants by perturbation theory, at 300 eV and Γ. They were interpolated to 4×4×4 wavevectors. The long-ranged forces of the Born charges are left out in this cell, where the filled and empty levels at that k-point, which may be a defect's, lie within 0.5 eV, and the levels there are smeared by 0.05 eV. A mode's diffusivity sums its couplings to the others by the heat flux, and we gave that sum's delta function a Gaussian's standard deviation of 0.3 meV, which is four spacings of the lower half of the modes. The modes have Bose–Einstein statistics, and the structure is frozen at every temperature. Anharmonicity, the long free paths of sound waves, any electrons' heat and a film's interfaces are left out.", "known_error": "It usually reads low, and it failed its check on changes. For about 35 chalcogenide glasses and films at room temperature, it gave a median of about 0.75 of the measured value, and 0.6 to 1.15 for eight in ten. Most bulk selenides read about 0.7, as did Ge₂Sb₂Te₅, the best-measured film, while one laboratory's films and two Te-rich glasses mostly read high. It followed the changes among bulk Ge–Ga–Se glasses, but among like tellurides it did worse than assuming none. Other temperatures are unchecked, and many such glasses soften or crystallise below 600 K.", "at_300_k_w_per_m_k": 0.123, "along_x_y_and_z_at_300_k_w_per_m_k": [0.129, 0.135, 0.105], "by_temperature_w_per_m_k": {"100 K": 0.116, "150 K": 0.12, "200 K": 0.122, "250 K": 0.123, "300 K": 0.123, "400 K": 0.124, "500 K": 0.124, "600 K": 0.124}}, "run_times": ["r²SCAN+rVV10 relaxation, perturbation theory and Allen–Feldman sums in our DFT code (100 atoms): 1,727 s on 16 vCPUs (AMD EPYC)."]}